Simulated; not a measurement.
{"film": "amorphous In–Ga oxide (In:Ga = 1:1)", "defect": "a proton", "series": "Protons in whole cells of amorphous In–Ga–Zn oxides, from film to film", "method": "Plane-wave PAW DFT in our DFT code, at the one k-point (¼, ¼, ¼) and at the film's own fixed lattice. r²SCAN found the structures, with the middle of a smooth cutoff at 330 eV in the searches and then at 540 eV. HSE06, DD-PBE0 and HISS are single points at those structures, at 510 eV. DD-PBE0 has 1/ε∞ = 0.275 of exact exchange, by the film's calculated ε∞, and HISS is a double range-separated hybrid. An even number of electrons was relaxed without spin, and then tested for a lower magnetic state in r²SCAN, but not in the hybrids. \"HSE06, relaxed\" has each structure converged again in HSE06. The search alone was at the k-point (½, ½, ½). A site is named by the metals about its O in the perfect film. The proton was relaxed from three starts on every O, and from more on the lower ones, with no anneal of the film. The hydride was relaxed in holes throughout the cell, and again about the lowest. A minimum or a hop wasn't kept if its atoms that move over 0.5 Å are 20 or more, and form a chain across the cell, and so join their own images. A glass can relax for good when it's disturbed. So at low or limiting minima the defect was undone and the film relaxed, and any gain of over 0.05 eV was added back there, and at each minimum that is nearer to that film than to the first. That test can miss a gain, so a low site may still owe some of its depth to one. It can also find a gain that a form hadn't taken, which puts that form too high. H⁻ was also searched at a few single sites of the same cell, at (¼, ¼, ¼) and with its hops. The lowest of those forms count too where, after tests for a chain and for a gain, they lie clearly under the others in r²SCAN or in a hybrid's single point. At −1, H was also searched throughout the cell as a hydroxyl beside two electrons that metals trap, mostly by drawing two metals together as the O between them made way. That search was at (¼, ¼, ¼), and passed over any form whose undoing left the glass itself lower. Each such form has its own correction for images. It had no hops, so how fast it arises is unknown. Hops between those minima were then tried in rounds, the likeliest to carry the flow first, by nudged elastic bands or from guessed saddles, and each saddle was converged and relaxed down both sides. It gets the lesser of their gains, and lies no lower than either. A converged elastic band also joins its own ends, at its top, and a low one that failed to was run longer, with twice the images. A band can step over a narrow saddle or a gain, or pass through a minimum or a hop that spans the cell, and so may join its ends too low. The search paired only minima whose O lie within 3.5 Å in the perfect film, and tried at most two hops between two O. But the film can shift two O together, so a last stage also allowed pairs whose O lie further apart, and any hop that was guessed to be low. It tried those that were likely to lower the way across, in up to six rounds. The long-range barrier is the top of the lowest way that was found from a site to its own periodic image, over the cell's lowest site, without the zero-point energy. The diffusivity D is that of one defect in equilibrium on the whole periodic network, as the mean of three axes. The search aims at the lowest way in any direction, so D is often that of one channel, which repeats from cell to cell. Rates are from harmonic transition-state theory with quantum modes and no thermal expansion, times Skodje and Truhlar's tunnelling factor for a parabolic barrier. A prefactor is one saddle's rate divided by exp(−barrier/kT), so it includes the zero-point energy, which the barrier leaves out. Every method's rate has r²SCAN's prefactor, in which any other mode within 15 cm⁻¹ of zero counts as 15. The modes are the whole cell's, at the search's settings. A site's share of the time includes its vibrations' free energy, and a rate from the lowest site counts only for that site's share. Only the sites and saddles that matter most were converged at 540 eV, and have their own hybrids and modes. The rest keep the search's energies, moved as those moved on average, though a hybrid can reorder them by a few tenths of an eV. A linear fit of ours, of the hybrids' energies to interatomic distances, then picked any further minima of charge +1 that a hybrid might put under the lowest, and up to three of those were converged too. One was passed over if it lay in another relaxed film, or if its own or a neighbour's undoing showed a gain in r²SCAN, or by that fit one of over half its depth in a hybrid. No value is the fit's. It also picked saddles to converge, where their assumed heights made a hybrid's way across seem too low or too high. A step's free energy is never taken as lower than that of either end. Where unconverged minima more than halved D in that way, the weightiest were converged too. A missed hop would make D too low, and a missed deeper site too high. A real film also has rarer and deeper sites than one cell, and other defects that trap, so fewer defects should move more slowly there. A formation energy has the Fermi level at the same method's conduction edge, with the atoms at rest, counts O from ½O₂ and H from ½H₂, and has Kumagai and Oba's correction for a charge's images, as the mean over the cell's converged structures at that charge. The level is the Fermi level at which the lowest forms that were found at the two charges tie, wherever they lie in the cell. It's counted from that edge, so one in the gap is negative. D at the edge is for the Fermi level at the conduction edge, if the proton freely becomes the cell's lowest hydride or, where that was searched, its lowest hydroxyl beside two trapped electrons, which are assumed not to move. It counts H's own three modes in each. A hydride can in fact hop, which may raise it by several decades where the (+1/−1) level is in the gap, while a lower form at −1 would lower it. In, Ga and Zn count as bonded to O within 2.65, 2.35 and 2.5 Å, and to H within 2.45, 2.2 and 2.25. A bond to O is broken or made if it passes that by 0.15 Å on both sides.", "film's_making": "The film is modelled by 8 cubic, periodic and stoichiometric cells of 180 atoms, with no surface and no hydrogen of their own. A learned potential cooled each from a melt, at 10 K/ps from 1,900 to 700 K, at no pressure. r²SCAN relaxed the cells to zero pressure, though a cube keeps a shear stress of about 1 GPa, and aged them: it put a vacancy (neutral, and +2) or a proton at each O, or a hydride beside each metal atom, relaxed, undid that and relaxed again, and kept any form that was over 0.04 eV lower with no O–O or metal–metal bond. A wider search can still find lower ones. A sputtered or ALD film isn't made so, and its structure may differ.", "known_errors": "In six cells of different compositions, r²SCAN's search went on with more starts at every O and about 70% more hops, but within its limits on which minima it pairs. That moved the barrier by at most 0.04 eV (3%), and D at 300 °C by at most 0.4 of a decade. An anneal by a learned potential, of 32 ps at up to 900 K, then led to a deeper site in two, by 0.12 and 0.18 eV (9 and 15% of the barrier, and about a decade in D), or in all six, by up to 0.5, if changes that span the cell count. In 14 cells the lowest site and the two weightiest saddles were converged again in a cell eight times as large, in r²SCAN at the lower cutoff and with no new search. The heights of 27 saddles moved by 0.12 eV (root mean square; 9% of the mean barrier), and by up to 0.3, while 1 didn't converge. None of those cells was of lowered density. Some of a site's depth in a hybrid may be a gain of the film's that r²SCAN lacks. The remaining tests were of single hops in such films. At the full cutoff and with opposite finite differences, 12 hops' r²SCAN prefactors moved by 0.08 of a decade (root mean square; 20%), but the harmonic approximation itself wasn't tested. At the same structures, 31 r²SCAN barriers differed in VASP by 0.05 eV (root mean square; 6%). Against the RPA at the same structures, 36 barriers of defects with H were on average 12% lower in r²SCAN, and 7 to 8% in HSE06 and DD-PBE0, while HISS's scattered by 12%. For 24 of bare vacancies, the root mean square difference was 5% in HSE06 and DD-PBE0, 10% in r²SCAN and 14% in HISS.", "lab_check": "For H⁺ in crystalline In₂O₃, HSE06's diffusivity at 450 °C was 6 times the measured one, within our bar of 30 times, but its activation energy was 44% (0.21 eV) too high, which misses our bar of 25%. In amorphous InGaZnO₄, HSE06's diffusivity (a geometric mean of eight cells) was off from four measured ones by a factor of 12 (from the logarithms' root mean square), within the bar of 30, being about 12 times too low at 100 °C and 19 times too high at 400. Its activation energy was 54% (0.44 eV) over the slope through those four, which misses the bar of 25%, and the other methods' were 46 to 68% over. The search was widened after the first comparison, in which HSE06 had a factor of 14 and 61%. The four are from one study, by way of a later paper's figure, of films rich in H whose ratio we took to be 1:1:1, and don't lie on one line: deuterium's slope up to 200 °C is 0.89 eV, and H's from 300 °C is 1.29. In crystalline ZnO, where we set no bar as measured slopes disagree, HSE06's diffusivity at 300 °C was about 85 times two measured ones, which traps may lower. Models of films' anneals and transistors' drift that were built on like calculations have missed their tests against measurements.", "cell": {"name": "cell 6", "atoms": "In36 Ga36 O108", "side_Å": 13.23, "film's_density_g/cm³": 6.02, "defects_per_cm³": "4e+20"}, "search": "480 relaxations and 366 tried hops (6 of them in the last stage) gave 304 minima and 317 saddles that were kept. Of those, 7 sites and 13 tops were converged at 540 eV and kept, which in r²SCAN at 300 °C have 100% of the defect's time and 63% of the resistance. The main ones are given.", "lowest_sites": [{"site": "O 101 (In2Ga)", "hydrogen": [{"nearest_O_Å": 0.979, "next_O_Å": 2.12, "between_those_O_Å": 3.05, "nearest_O's_metals": "In at 2.16 Å (5 O), Ga at 2.16 Å (5 O), In at 2.35 Å (6 O)", "Bader_charge_e": 0.61}], "film's_change": {"furthest_move": "O by 0.30 Å"}, "over_the_lowest_eV": {"r²SCAN": 0.0, "HSE06": 0.0, "DD-PBE0": 0.0, "HISS": 0.0, "HSE06, relaxed": 0.0}, "share_of_the_defect's_time_in_r²SCAN": {"100 °C": "99%", "400 °C": "86%"}}, {"site": "O 93 (Ga3)", "hydrogen": [{"nearest_O_Å": 0.999, "next_O_Å": 1.8, "between_those_O_Å": 2.8, "nearest_O's_metals": "Ga at 1.86 Å (4 O), Ga at 1.92 Å (4 O)", "Bader_charge_e": 0.65}], "film's_change": {"furthest_move": "O by 0.83 Å", "move_over_0.5_Å": "1 O", "bonds_broken": "1 Ga–O"}, "over_the_lowest_eV": {"r²SCAN": 0.19, "HSE06": 0.2, "DD-PBE0": 0.2, "HISS": 0.21, "HSE06, relaxed": 0.19}, "share_of_the_defect's_time_in_r²SCAN": {"100 °C": "0%", "400 °C": "3%"}}], "lowest_way_across_in_r²SCAN": {"steps": 11, "sites": "O 145 (In2Ga), O 129 (In2Ga2), O 93 (Ga3), O 83 (Ga3), O 105 (In2Ga), O 78 (In2Ga), O 145 (In2Ga)"}, "limiting_steps": [{"step": "the proton turns on its O", "top": "a saddle", "sites": ["In2Ga"], "H_moves_Å": 2.08, "film's_change": {"furthest_move": "O by 0.44 Å"}, "hydrogen": [{"nearest_O_Å": 0.965, "next_O_Å": 2.09, "between_those_O_Å": 2.95, "nearest_O's_metals": "Ga at 1.85 Å (4 O), In at 2.23 Å (5 O)", "Bader_charge_e": 0.58}], "atoms_within_3.5_Å_of_the_moving_H_xyz": "H 0.00 0.00 0.00; O -0.04 0.21 0.94; O -0.45 0.58 -1.95; In -1.45 -1.17 -1.42; In 1.37 1.93 0.84; Ga -1.59 0.28 1.94; O 0.55 -1.73 -1.82; O 2.11 1.19 -0.92; Ga 1.31 0.04 -2.30; O 2.57 -1.05 0.59; O -2.82 1.31 0.95; O -1.99 -2.65 -0.02", "imaginary_wavenumber_cm⁻¹": 518, "over_the_lowest_site_eV": {"r²SCAN": 1.3, "HSE06": 1.35, "DD-PBE0": 1.37, "HISS": 1.5, "HSE06, relaxed": 1.36}, "prefactor_from_r²SCAN's_lowest_site_THz": {"100 °C": 4.0, "200 °C": 3.5, "300 °C": 3.3, "400 °C": 3.2}, "share_of_the_network's_resistance_in_r²SCAN": {"100 °C": "30%", "400 °C": "8%"}}, {"step": "the proton turns on its O", "top": "a saddle", "sites": ["In2Ga"], "H_moves_Å": 2.37, "film's_change": {"furthest_move": "O by 0.90 Å", "move_over_0.5_Å": "1 O", "bonds_broken": "1 In–O"}, "hydrogen": [{"nearest_O_Å": 0.972, "next_O_Å": 2.35, "between_those_O_Å": 2.98, "nearest_O's_metals": "Ga at 1.89 Å (5 O), In at 2.18 Å (5 O)", "Bader_charge_e": 0.58}], "atoms_within_3.5_Å_of_the_moving_H_xyz": "H 0.00 0.00 0.00; O -0.05 0.79 0.56; Ga 1.25 1.79 -0.37; O 0.76 -2.05 0.86; In -1.42 -0.17 1.95; O 2.46 0.24 -0.57; O -0.76 -1.31 -2.14; O 0.93 1.44 -2.20; O -2.79 -0.32 0.41; In 0.10 -2.92 -0.96; Ga 2.07 -0.18 -2.34; In 2.76 -1.61 0.33; In -2.74 -1.38 -1.36; O 1.99 -2.20 -1.66", "imaginary_wavenumber_cm⁻¹": 379, "over_the_lowest_site_eV": {"r²SCAN": 1.24, "HSE06": 1.28, "DD-PBE0": 1.29, "HISS": 1.31, "HSE06, relaxed": 1.29}, "prefactor_from_r²SCAN's_lowest_site_THz": {"100 °C": 7.9, "200 °C": 8.2, "300 °C": 8.4, "400 °C": 8.6}, "share_of_the_network's_resistance_in_r²SCAN": {"100 °C": "16%", "400 °C": "12%"}}, {"step": "the proton moves to another O", "top": "a saddle", "sites": ["In2Ga", "In2Ga"], "H_moves_Å": 1.82, "film's_change": {"furthest_move": "O by 0.49 Å"}, "hydrogen": [{"nearest_O_Å": 1.234, "next_O_Å": 1.29, "between_those_O_Å": 2.51, "nearest_O's_metals": "Ga at 1.92 Å (5 O), In at 2.20 Å (6 O), In at 2.28 Å (6 O)", "Bader_charge_e": 0.61}], "atoms_within_3.5_Å_of_the_moving_H_xyz": "H 0.00 0.00 0.00; O 0.64 -0.31 1.01; O -0.61 0.58 -0.98; Ga 2.35 0.08 0.25; Ga -2.15 1.01 -0.09; O 2.09 -0.28 -1.58; O 1.76 1.95 0.37; In 0.31 1.57 2.26; In 0.67 2.42 -1.34; O -1.54 1.99 1.34; O -1.64 -2.28 0.96; In -0.04 -2.00 2.23; O -1.37 -0.51 3.16", "imaginary_wavenumber_cm⁻¹": 1161, "over_the_lowest_site_eV": {"r²SCAN": 1.35, "HSE06": 1.52, "DD-PBE0": 1.57, "HISS": 1.85, "HSE06, relaxed": 1.5}, "prefactor_from_r²SCAN's_lowest_site_THz": {"100 °C": 830.0, "200 °C": 220.0, "300 °C": 100.0, "400 °C": 61.0}, "share_of_the_network's_resistance_in_r²SCAN": {"100 °C": "5%", "400 °C": "10%"}, "sets_the_barrier_in": ["r²SCAN"]}, {"step": "the proton moves to another O, with its O–H bond whole at the top", "top": "a saddle", "sites": ["Ga3", "InGa2"], "H_moves_Å": 3.98, "film's_change": {"furthest_move": "O by 0.92 Å", "move_over_0.5_Å": "2 O", "bonds_made": "1 Ga–O"}, "hydrogen": [{"nearest_O_Å": 0.963, "next_O_Å": 2.07, "between_those_O_Å": 2.7, "nearest_O's_metals": "Ga at 1.88 Å (6 O), Ga at 1.93 Å (5 O)", "Bader_charge_e": 0.57}], "atoms_within_3.5_Å_of_the_moving_H_xyz": "H 0.00 0.00 0.00; O 0.20 -0.92 0.21; O -0.58 1.33 1.48; In 1.52 1.39 0.81; Ga -1.05 -1.86 -0.82; O -0.58 -0.34 -2.36; Ga -2.27 0.79 0.74; O -2.56 -0.71 -0.34; Ga 1.83 -1.95 0.32; O 2.68 -0.33 0.80; O 1.99 1.01 -1.84; O -2.06 2.27 -0.44; O 0.65 -3.18 -0.66; O 0.08 -0.97 3.21; Ga 0.70 0.63 -3.23; O -1.54 -2.89 0.79; O 0.92 3.31 -0.09; Ga -1.11 -2.17 2.50", "imaginary_wavenumber_cm⁻¹": 614, "over_the_lowest_site_eV": {"r²SCAN": 1.48, "HSE06": 1.5, "DD-PBE0": 1.51, "HISS": 1.56, "HSE06, relaxed": 1.49}, "prefactor_from_r²SCAN's_lowest_site_THz": {"100 °C": 19.0, "200 °C": 18.0, "300 °C": 18.0, "400 °C": 17.0}, "share_of_the_network's_resistance_in_r²SCAN": {"100 °C": "0%", "400 °C": "2%"}, "sets_the_barrier_in": ["HSE06", "DD-PBE0", "HISS", "HSE06, relaxed"]}], "long-range_barrier_eV": {"r²SCAN": 1.35, "HSE06": 1.5, "DD-PBE0": 1.51, "HISS": 1.56, "HSE06, relaxed": 1.49}, "its_range_across_methods": {"eV": 0.21, "percent_of_their_mean": 14}, "that_barrier_plus_the_lowest_site's_formation_energy_eV": {"r²SCAN": 0.2, "HSE06": 0.47, "DD-PBE0": 0.86, "HISS": 0.79, "HSE06, relaxed": 0.5}, "level_(+1/−1)_between_the_lowest_forms,_with_H⁻_alone_at_−1,_from_the_conduction_edge_eV": {"r²SCAN": 1.13, "HSE06": 0.99, "DD-PBE0": 0.58, "HISS": 0.61, "HSE06, relaxed": 0.95}, "that_level_with_the_lower_of_H⁻_and_a_hydroxyl_beside_two_trapped_electrons_eV": {"r²SCAN": 0.87, "HSE06": 0.7, "DD-PBE0": 0.32, "HISS": 0.46, "HSE06, relaxed": 0.68}, "methods_agree_on_that_one's_sign": true, "diffusivity": {"100 °C": {"log10_of_D_in_cm²/s": {"r²SCAN": -18.9, "HSE06": -19.9, "DD-PBE0": -20.4, "HISS": -21.7, "HSE06, relaxed": -19.8}, "range_in_decades": 2.8, "log10_of_D_at_the_edge": "the same", "proton's_over_deuteron's_in_r²SCAN": 1.9}, "200 °C": {"log10_of_D_in_cm²/s": {"r²SCAN": -15.2, "HSE06": -16.1, "DD-PBE0": -16.4, "HISS": -17.4, "HSE06, relaxed": -15.9}, "range_in_decades": 2.2, "log10_of_D_at_the_edge": "the same", "proton's_over_deuteron's_in_r²SCAN": 1.8}, "300 °C": {"log10_of_D_in_cm²/s": {"r²SCAN": -12.8, "HSE06": -13.5, "DD-PBE0": -13.7, "HISS": -14.6, "HSE06, relaxed": -13.4}, "range_in_decades": 1.9, "log10_of_D_at_the_edge": "the same", "proton's_over_deuteron's_in_r²SCAN": 1.7}, "400 °C": {"log10_of_D_in_cm²/s": {"r²SCAN": -11.1, "HSE06": -11.7, "DD-PBE0": -11.8, "HISS": -12.7, "HSE06, relaxed": -11.6}, "range_in_decades": 1.6, "log10_of_D_at_the_edge": "the same", "proton's_over_deuteron's_in_r²SCAN": 1.6}}, "Arrhenius_fit_of_D": {"activation_energy_eV": {"r²SCAN": 1.29, "HSE06": 1.37, "DD-PBE0": 1.42, "HISS": 1.49, "HSE06, relaxed": 1.36}, "log10_of_D0_in_cm²/s": {"r²SCAN": -1.4, "HSE06": -1.4, "DD-PBE0": -1.2, "HISS": -1.5, "HSE06, relaxed": -1.4}}, "notes": ["The defect was undone at 60 minima of charge +1, and the film gained under 0.05 eV at each.", "At 1 of these sites and saddles the modes failed, or didn't suit a minimum or a saddle, so the others' stand in.", "At 1 of the converged sites and tops the run in relaxed HSE06 failed or moved away, so the HSE06 single point stands in, plus the others' mean change on relaxing."], "run_times": ["rough r²SCAN relaxations of a search, in our DFT code, 61 runs (180 atoms): 46 to 218 s each on 4 vCPUs (AMD EPYC, Intel Xeon).", "rough r²SCAN searches for saddles, from guesses or nudged elastic bands, with their descents, in our DFT code, 120 runs (181 atoms): 892 to 4,181 s each on 4 vCPUs (AMD EPYC, Intel Xeon).", "rough r²SCAN searches for saddles, from guesses or nudged elastic bands, with their descents, in our DFT code, 6 runs (181 atoms): 151 to 423 s each on 8 vCPUs (AMD EPYC, Intel Xeon).", "rough r²SCAN relaxations of a search, in our DFT code, 5 runs (180 atoms): 43 to 159 s each on 8 vCPUs (AMD EPYC, Intel Xeon).", "r²SCAN relaxation and single point, in our DFT code, 6 runs (181 atoms): 12 to 14 s each on one H200.", "single points in HSE06, DD-PBE0, HISS, with the search for lower states, in our DFT code, 16 runs (181 atoms): 38 to 59 s each on one H200.", "HSE06 relaxation and single point, in our DFT code, 7 runs (181 atoms): 21 to 25 s each on one H200.", "the whole cell's rough r²SCAN force constants, by finite differences, in our DFT code, 15 runs (181 atoms): 129 to 175 s each on one H200.", "single points in HSE06, DD-PBE0, HISS, with the search for lower states, in our DFT code, 4 runs (181 atoms): 39 to 47 s each on one H100.", "r²SCAN relaxation and single point, in our DFT code (181 atoms): 15 s on one H100.", "r²SCAN saddle search and single point, in our DFT code, 10 runs (181 atoms): 13 to 14 s each on one H200.", "HSE06 saddle search and single point, in our DFT code, 9 runs (181 atoms): 29 to 95 s each on one H200.", "the whole cell's rough r²SCAN force constants, by finite differences, in our DFT code, 5 runs (181 atoms): 155 to 167 s each on one H100.", "the molecule H₂ in each method, in our DFT code (2 atoms): 149 s on 8 vCPUs (AMD EPYC).", "r²SCAN saddle search and single point, in our DFT code, 3 runs (181 atoms): 239 to 490 s each on 8 vCPUs (AMD EPYC, Intel Xeon).", "HSE06 saddle search and single point, in our DFT code, 3 runs (181 atoms): 30 to 36 s each on one H100."]}